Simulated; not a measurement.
{"series": "Core levels of the products of the adsorption of PCl3 on bare oxides", "what_changes": "the oxide", "about": "These values are gathered from the members' own records, and the series may have further members that aren't given here. A pair of members is compared in the methods that have both. The methods disagree on it if two put it in opposite orders, each by more than any stated margin, and it's otherwise too close to tell if one is within that margin. Signs are counted likewise. A percentage is null where the mean size is within the margin. Agreement between methods doesn't show that they're right.", "quantities": [{"quantity": "P 2p3/2 binding energy from the clean face's vacuum level, in eV", "methods_and_checks": ["Plane-wave PAW DFT in VASP 6.6.1, as the difference of total energies with and without a core hole, corrected on a surface for the hole's periodic images. Each functional takes the same structure, which r²SCAN+rVV10 in our DFT code relaxed, mostly from a learned potential's proposal. Each element's binding energies are tied to one measured line, so the functionals' agreement on their size shows little, and it's their changes between members that test them. The runs have a frozen core, and on our test molecules r²SCAN's 2p shifts of Al, Si, P and S were on average 6 to 7% larger than all-electron PySCF's, by up to 0.6 eV, and some metals' were off by as large a share or more. A small shift whose initial- and final-state parts nearly cancel can be off by a larger one. A member with unlike atoms of an element gives the sort that its note names. Unless the quantity names an element, that atom can be of another element from one member to the next, as the one that binds comes first. Outside metals each face has its own zero, its vacuum level, so a change of binding energy between faces includes that of their potentials, and spectra wouldn't show it as it stands. Members can differ in their site and coverage, and their own records have the known errors."], "members": [{"member": "bare α-Al₂O₃(0001)", "note": "2p3/2 of P, bonded to 3 O of the surface; its sort is unchecked against measurements", "r²SCAN": 138.27, "HSE06": 138.48, "PBEsol": 138.09}, {"member": "bare monoclinic ZrO₂(-111)", "note": "2p3/2 of P in Cl2P, bonded to 2 Cl, and to O of the surface; its sort is unchecked against measurements", "r²SCAN": 138.36, "HSE06": 138.67, "PBEsol": 138.17}, {"member": "bare monoclinic HfO₂(-111)", "note": "2p3/2 of P in Cl2P, bonded to 2 Cl, and to O of the surface; its sort is unchecked against measurements", "r²SCAN": 138.58, "HSE06": 138.88, "PBEsol": 138.37}], "agreement": {"margin": 0.1, "all methods": {"on_each_member's_sign": {"agree": 3, "disagree": 0}, "on_each_pair's_order": {"agree": 2, "disagree": 0, "too_close_to_tell": 1}}, "HSE06 against r²SCAN": {"on_each_member's_sign": {"agree": 3, "disagree": 0}, "on_each_pair's_order": {"agree": 2, "disagree": 0, "too_close_to_tell": 1}, "mean_difference": 0.273, "mean_absolute_difference_as_percent_of_the_mean_size": 0.2, "mean_absolute_difference_in_changes_between_members_as_percent_of_their_mean_size": 32.3}, "PBEsol against r²SCAN": {"on_each_member's_sign": {"agree": 3, "disagree": 0}, "on_each_pair's_order": {"agree": 2, "disagree": 0, "too_close_to_tell": 1}, "mean_difference": -0.193, "mean_absolute_difference_as_percent_of_the_mean_size": 0.1, "mean_absolute_difference_in_changes_between_members_as_percent_of_their_mean_size": 9.7}}}, {"quantity": "shift from free PCl3's P bonded to 3 Cl, in eV", "methods_and_checks": ["Plane-wave PAW DFT in VASP 6.6.1, as the difference of total energies with and without a core hole, corrected on a surface for the hole's periodic images. Each functional takes the same structure, which r²SCAN+rVV10 in our DFT code relaxed, mostly from a learned potential's proposal. Each element's binding energies are tied to one measured line, so the functionals' agreement on their size shows little, and it's their changes between members that test them. The runs have a frozen core, and on our test molecules r²SCAN's 2p shifts of Al, Si, P and S were on average 6 to 7% larger than all-electron PySCF's, by up to 0.6 eV, and some metals' were off by as large a share or more. A small shift whose initial- and final-state parts nearly cancel can be off by a larger one. A member with unlike atoms of an element gives the sort that its note names. Unless the quantity names an element, that atom can be of another element from one member to the next, as the one that binds comes first. Outside metals each face has its own zero, its vacuum level, so a change of binding energy between faces includes that of their potentials, and spectra wouldn't show it as it stands. Members can differ in their site and coverage, and their own records have the known errors."], "members": [{"member": "bare α-Al₂O₃(0001)", "note": "2p3/2 of P, bonded to 3 O of the surface; counted from free PCl3's P bonded to 3 Cl; its sort is unchecked against measurements", "r²SCAN": -1.59, "HSE06": -1.52, "PBEsol": -1.64}, {"member": "bare monoclinic ZrO₂(-111)", "note": "2p3/2 of P in Cl2P, bonded to 2 Cl, and to O of the surface; counted from free PCl3's P bonded to 3 Cl; its sort is unchecked against measurements", "r²SCAN": -1.5, "HSE06": -1.32, "PBEsol": -1.56}, {"member": "bare monoclinic HfO₂(-111)", "note": "2p3/2 of P in Cl2P, bonded to 2 Cl, and to O of the surface; counted from free PCl3's P bonded to 3 Cl; its sort is unchecked against measurements", "r²SCAN": -1.28, "HSE06": -1.11, "PBEsol": -1.36}], "agreement": {"margin": 0.1, "all methods": {"on_each_member's_sign": {"agree": 3, "disagree": 0}, "on_each_pair's_order": {"agree": 2, "disagree": 0, "too_close_to_tell": 1}}, "HSE06 against r²SCAN": {"on_each_member's_sign": {"agree": 3, "disagree": 0}, "on_each_pair's_order": {"agree": 2, "disagree": 0, "too_close_to_tell": 1}, "mean_difference": 0.14, "mean_absolute_difference_as_percent_of_the_mean_size": 9.6, "mean_absolute_difference_in_changes_between_members_as_percent_of_their_mean_size": 35.5}, "PBEsol against r²SCAN": {"on_each_member's_sign": {"agree": 3, "disagree": 0}, "on_each_pair's_order": {"agree": 2, "disagree": 0, "too_close_to_tell": 1}, "mean_difference": -0.0633, "mean_absolute_difference_as_percent_of_the_mean_size": 4.3, "mean_absolute_difference_in_changes_between_members_as_percent_of_their_mean_size": 9.7}}}, {"quantity": "Cl 2p3/2 binding energy from the clean face's vacuum level, in eV", "methods_and_checks": ["Plane-wave PAW DFT in VASP 6.6.1, as the difference of total energies with and without a core hole, corrected on a surface for the hole's periodic images. Each functional takes the same structure, which r²SCAN+rVV10 in our DFT code relaxed, mostly from a learned potential's proposal. Each element's binding energies are tied to one measured line, so the functionals' agreement on their size shows little, and it's their changes between members that test them. The runs have a frozen core, and on our test molecules r²SCAN's 2p shifts of Al, Si, P and S were on average 6 to 7% larger than all-electron PySCF's, by up to 0.6 eV, and some metals' were off by as large a share or more. A small shift whose initial- and final-state parts nearly cancel can be off by a larger one. A member with unlike atoms of an element gives the sort that its note names. Unless the quantity names an element, that atom can be of another element from one member to the next, as the one that binds comes first. Outside metals each face has its own zero, its vacuum level, so a change of binding energy between faces includes that of their potentials, and spectra wouldn't show it as it stands. Members can differ in their site and coverage, and their own records have the known errors."], "members": [{"member": "bare α-Al₂O₃(0001)", "note": "2p3/2 of Cl, bonded to Al of the surface; its sort is unchecked against measurements", "r²SCAN": 203.39, "HSE06": 203.37, "PBEsol": 203.47}, {"member": "bare monoclinic ZrO₂(-111)", "note": "2p3/2 of Cl, bonded to 2 Zr of the surface; its sort is unchecked against measurements", "r²SCAN": 203.26, "HSE06": 203.29, "PBEsol": 203.35}, {"member": "bare monoclinic HfO₂(-111)", "note": "2p3/2 of Cl, bonded to 2 Hf of the surface; its sort is unchecked against measurements", "r²SCAN": 203.5, "HSE06": 203.5, "PBEsol": 203.58}], "agreement": {"margin": 0.1, "all methods": {"on_each_member's_sign": {"agree": 3, "disagree": 0}, "on_each_pair's_order": {"agree": 2, "disagree": 0, "too_close_to_tell": 1}}, "HSE06 against r²SCAN": {"on_each_member's_sign": {"agree": 3, "disagree": 0}, "on_each_pair's_order": {"agree": 2, "disagree": 0, "too_close_to_tell": 1}, "mean_difference": 0.00333, "mean_absolute_difference_as_percent_of_the_mean_size": 0.0, "mean_absolute_difference_in_changes_between_members_as_percent_of_their_mean_size": 20.8}, "PBEsol against r²SCAN": {"on_each_member's_sign": {"agree": 3, "disagree": 0}, "on_each_pair's_order": {"agree": 3, "disagree": 0}, "mean_difference": 0.0833, "mean_absolute_difference_as_percent_of_the_mean_size": 0.0, "mean_absolute_difference_in_changes_between_members_as_percent_of_their_mean_size": 4.2}}}, {"quantity": "shift from free PCl3's Cl bonded to P, in eV", "methods_and_checks": ["Plane-wave PAW DFT in VASP 6.6.1, as the difference of total energies with and without a core hole, corrected on a surface for the hole's periodic images. Each functional takes the same structure, which r²SCAN+rVV10 in our DFT code relaxed, mostly from a learned potential's proposal. Each element's binding energies are tied to one measured line, so the functionals' agreement on their size shows little, and it's their changes between members that test them. The runs have a frozen core, and on our test molecules r²SCAN's 2p shifts of Al, Si, P and S were on average 6 to 7% larger than all-electron PySCF's, by up to 0.6 eV, and some metals' were off by as large a share or more. A small shift whose initial- and final-state parts nearly cancel can be off by a larger one. A member with unlike atoms of an element gives the sort that its note names. Unless the quantity names an element, that atom can be of another element from one member to the next, as the one that binds comes first. Outside metals each face has its own zero, its vacuum level, so a change of binding energy between faces includes that of their potentials, and spectra wouldn't show it as it stands. Members can differ in their site and coverage, and their own records have the known errors."], "members": [{"member": "bare α-Al₂O₃(0001)", "note": "2p3/2 of Cl, bonded to Al of the surface; counted from free PCl3's Cl bonded to P; its sort is unchecked against measurements", "r²SCAN": -3.0, "HSE06": -3.03, "PBEsol": -2.91}, {"member": "bare monoclinic ZrO₂(-111)", "note": "2p3/2 of Cl, bonded to 2 Zr of the surface; counted from free PCl3's Cl bonded to P; its sort is unchecked against measurements", "r²SCAN": -3.13, "HSE06": -3.11, "PBEsol": -3.03}, {"member": "bare monoclinic HfO₂(-111)", "note": "2p3/2 of Cl, bonded to 2 Hf of the surface; counted from free PCl3's Cl bonded to P; its sort is unchecked against measurements", "r²SCAN": -2.89, "HSE06": -2.89, "PBEsol": -2.8}], "agreement": {"margin": 0.1, "all methods": {"on_each_member's_sign": {"agree": 3, "disagree": 0}, "on_each_pair's_order": {"agree": 2, "disagree": 0, "too_close_to_tell": 1}}, "HSE06 against r²SCAN": {"on_each_member's_sign": {"agree": 3, "disagree": 0}, "on_each_pair's_order": {"agree": 2, "disagree": 0, "too_close_to_tell": 1}, "mean_difference": -0.00333, "mean_absolute_difference_as_percent_of_the_mean_size": 0.6, "mean_absolute_difference_in_changes_between_members_as_percent_of_their_mean_size": 20.8}, "PBEsol against r²SCAN": {"on_each_member's_sign": {"agree": 3, "disagree": 0}, "on_each_pair's_order": {"agree": 3, "disagree": 0}, "mean_difference": 0.0933, "mean_absolute_difference_as_percent_of_the_mean_size": 3.1, "mean_absolute_difference_in_changes_between_members_as_percent_of_their_mean_size": 4.2}}}, {"quantity": "shift from the substrate's own line, of a surface atom that the species has changed, in eV", "methods_and_checks": ["Plane-wave PAW DFT in VASP 6.6.1, as the difference of total energies with and without a core hole, corrected on a surface for the hole's periodic images. Each functional takes the same structure, which r²SCAN+rVV10 in our DFT code relaxed, mostly from a learned potential's proposal. Each element's binding energies are tied to one measured line, so the functionals' agreement on their size shows little, and it's their changes between members that test them. The runs have a frozen core, and on our test molecules r²SCAN's 2p shifts of Al, Si, P and S were on average 6 to 7% larger than all-electron PySCF's, by up to 0.6 eV, and some metals' were off by as large a share or more. A small shift whose initial- and final-state parts nearly cancel can be off by a larger one. A member with unlike atoms of an element gives the sort that its note names. Unless the quantity names an element, that atom can be of another element from one member to the next, as the one that binds comes first. Outside metals each face has its own zero, its vacuum level, so a change of binding energy between faces includes that of their potentials, and spectra wouldn't show it as it stands. Members can differ in their site and coverage, and their own records have the known errors."], "members": [{"member": "bare α-Al₂O₃(0001)", "note": "1s of surface O bonded to 3 Al, and to P of the species; its sort is unchecked against measurements", "r²SCAN": 2.0, "HSE06": 2.03, "PBEsol": 1.89}, {"member": "bare monoclinic ZrO₂(-111)", "note": "3d5/2 of surface Zr bonded to 6 O, and to Cl of the species; its sort is unchecked against measurements", "r²SCAN": 0.09, "HSE06": 0.09, "PBEsol": 0.07}, {"member": "bare monoclinic HfO₂(-111)", "note": "4f7/2 of surface Hf bonded to 6 O, and to Cl of the species; its sort is unchecked against measurements", "r²SCAN": 0.14, "HSE06": 0.15, "PBEsol": 0.13}], "agreement": {"margin": 0.1, "all methods": {"on_each_member's_sign": {"agree": 2, "disagree": 0, "too_close_to_tell": 1}, "on_each_pair's_order": {"agree": 2, "disagree": 0, "too_close_to_tell": 1}}, "HSE06 against r²SCAN": {"on_each_member's_sign": {"agree": 2, "disagree": 0, "too_close_to_tell": 1}, "on_each_pair's_order": {"agree": 2, "disagree": 0, "too_close_to_tell": 1}, "mean_difference": 0.0133, "mean_absolute_difference_as_percent_of_the_mean_size": 1.8, "mean_absolute_difference_in_changes_between_members_as_percent_of_their_mean_size": 1.6}, "PBEsol against r²SCAN": {"on_each_member's_sign": {"agree": 2, "disagree": 0, "too_close_to_tell": 1}, "on_each_pair's_order": {"agree": 2, "disagree": 0, "too_close_to_tell": 1}, "mean_difference": -0.0467, "mean_absolute_difference_as_percent_of_the_mean_size": 6.3, "mean_absolute_difference_in_changes_between_members_as_percent_of_their_mean_size": 5.2}}}]}